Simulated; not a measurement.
{"formula": "CaPtP2", "space_group": "P2/m", "property": "orbital make-up of the electronic states", "method": {"name": "r²SCAN, with Löwdin's projections of the states", "program": "our DFT code", "known_error": "In our tests on 61 crystals, our DFT code and VASP agreed within 0.05 eV on a centre and 1 point on a share nine times in ten, but another choice of orbitals often changes a share by 10 to 60% of itself, and typically moves a centre by 0.1 eV, or by 0.3 for an early metal's d and 0.7 for a metal's p."}, "notes": ["Our DFT code projects the states on free atoms' orbitals, made orthogonal by Löwdin's method, and our own script averages over energy, so counts and shares are approximate.", "A shell's centre is the mean energy of the middle 80% of its filled states, over all its element's atoms, and its marks are the means around their 10% and 90% points. Its count includes its share of the bonds, so a formally empty shell has one too.", "Energies are from the Fermi level, and states are counted down to −12 eV, or −17 for P 3p. A shell may have gaps between its marks, so its centre is a mean and needn't be a level. Weight in a distant band can pull a mark far out, and the centre too.", "Densities of states are of both spins, and are converged to about 5%, except beside narrow peaks and in dips. Those at the Fermi level are averaged over about 0.1 eV, so beside a steep edge they take in its tail.", "The rest of the states lies in shells that aren't named, such as most elements' outer s, or in no orbital, as between the atoms. Most metals' empty p shells aren't projected on, so their neighbours' counts and shares take in part of that weight.", "The empty d shell of Ca is projected on for the shares, and not for the counts.", "The d shell of Ca is wide enough to take in part of the neighbours' states, so its weight at the Fermi level can be too high.", "These states are calculated without spin–orbit coupling, which would split Pt 5d."], "values": {"filled_shells": {"Pt 5d": {"electrons_per_atom": 8.9, "centre_eV": -4.26, "lower_mark_eV": -6.5, "upper_mark_eV": -2.6}, "P 3p": {"electrons_per_atom": 3.9, "centre_eV": -4.19, "lower_mark_eV": -8.0, "upper_mark_eV": -1.2}}, "states_at_the_fermi_level_per_eV_per_atom": 0.081, "mean_states_per_eV_per_atom_in_ranges_from_the_fermi_level": {"−1.5 to 0 eV": 0.29, "−0.3 to 0 eV": 0.066, "0 to 0.3 eV": 0.093, "0 to 1.5 eV": 0.28}, "shares_at_the_fermi_level_percent": {"P 3p": 35, "Ca 3d": 22, "Pt 5d": 10, "the rest": 33}, "states_at_the_fermi_level_per_eV_per_atom_of_its_element": {"Ca 3d": 0.072, "Pt 5d": 0.034, "P 3p": 0.056}}, "structure": {"cell": {"a": 4.534, "b": 3.849, "c": 4.605, "beta": 95.64}, "sites": [["Ca", "1a", 0, 0, 0], ["Pt", "1g", 0.5, 0, 0.5], ["P", "2n", 0.2272, 0.5, 0.619]], "relaxed_in": "r²SCAN", "starting_structure": "a calculated one from the Alexandria database"}, "ground_state": {"method": "r²SCAN", "program": "our DFT code", "energy_above_hull_meV_per_atom": 84, "magnetic_order": "none"}, "notes_on_the_results": {"notes": ["Within 1.5 eV of the Fermi level the density of states, per eV and atom and averaged over about 0.1 eV, is highest (0.55) at −1.20 eV. It stays above half of that from −1.68 to −0.73 eV, which reaches beyond those 1.5 eV. Within 1.5 eV of the Fermi level it is lowest (0.063) at −0.20 eV."]}, "run_times": {"this_property": ["Our DFT code, r²SCAN single point with density of states, 2 runs (4 atoms, 576 k-points, 3,570-point k-mesh for the density of states): 12 s each on 16 vCPUs (AMD EPYC).", "Of these, the runs added for the analysis of the shells (methods run: r²SCAN) used 3.2 vCPU-minutes.", "Of these, the runs added for the analysis of the Fermi level (methods run: r²SCAN) used 3.2 vCPU-minutes.", "A calculation may also rest on runs that weren't added for it."]}}